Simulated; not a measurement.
{"formula": "La4SbPTe2", "space_group": "P2/m", "property": "orbital make-up of the electronic states", "method": {"name": "r²SCAN+rVV10, with Löwdin's projections of the states", "program": "our DFT code", "known_error": "In our tests on 61 crystals, our DFT code and VASP agreed within 0.05 eV on a centre and 1 point on a share nine times in ten, but another choice of orbitals often changes a share by 10 to 60% of itself, and typically moves a centre by 0.1 eV, or by 0.3 for an early metal's d and 0.7 for a metal's p."}, "notes": ["Our DFT code projects the states on free atoms' orbitals, made orthogonal by Löwdin's method, and our own script averages over energy, so counts and shares are approximate.", "A shell's centre is the mean energy of the middle 80% of its filled states, over all its element's atoms, and its marks are the means around their 10% and 90% points. Its count includes its share of the bonds, so a formally empty shell has one too.", "Energies are from the Fermi level, and states are counted down to −12 eV, or −17 for La 5d, Sb 5s, Sb 5p, P 3p, Te 5s and Te 5p. A shell may have gaps between its marks, so its centre is a mean and needn't be a level. Weight in a distant band can pull a mark far out, and the centre too.", "Densities of states are of both spins, and are converged to about 5%, except beside narrow peaks and in dips. Those at the Fermi level are averaged over about 0.1 eV, so beside a steep edge they take in its tail.", "The rest of the states lies in shells that aren't named, such as most elements' outer s, or in no orbital, as between the atoms. Most metals' empty p shells aren't projected on, so their neighbours' counts and shares take in part of that weight.", "The d shell of La is wide enough to take in part of the neighbours' states, so its weight in the filled states and at the Fermi level can be too high.", "The f shell of La is empty in the free atom, so its count is mixed in from other states, and its weight in the filled states and at the Fermi level depends much on the projection.", "These states are calculated without spin–orbit coupling, which would split Sb 5p and Te 5p."], "structure": {"cell": {"a": 7.797, "b": 4.474, "c": 7.88, "beta": 109.15}, "sites": [["La", "2m", 0.2712, 0, 0.7759], ["La", "2n", 0.258, 0.5, 0.2324], ["Sb", "1a", 0, 0, 0], ["P", "1e", 0.5, 0.5, 0], ["Te", "1f", 0, 0.5, 0.5], ["Te", "1g", 0.5, 0, 0.5]], "relaxed_in": "r²SCAN+rVV10", "starting_structure": "a calculated one from the Alexandria database"}, "values": {"filled_shells": {"La 5d": {"electrons_per_atom": 2.1, "centre_eV": null, "lower_mark_eV": null, "upper_mark_eV": -0.4}, "La 4f": {"electrons_per_atom": 0.2, "centre_eV": -2.14, "lower_mark_eV": -4.6, "upper_mark_eV": -0.2}, "Sb 5s": {"electrons_per_atom": 1.4, "centre_eV": -9.24, "lower_mark_eV": -9.3, "upper_mark_eV": -9.0}, "Sb 5p": {"electrons_per_atom": 3.7, "centre_eV": -2.37, "lower_mark_eV": -3.4, "upper_mark_eV": -1.9}, "P 3p": {"electrons_per_atom": 3.8, "centre_eV": -2.64, "lower_mark_eV": -3.4, "upper_mark_eV": -2.2}, "Te 5s": {"electrons_per_atom": 1.6, "centre_eV": -11.9, "lower_mark_eV": -12.1, "upper_mark_eV": -11.6}, "Te 5p": {"electrons_per_atom": 4.4, "centre_eV": -3.63, "lower_mark_eV": -4.4, "upper_mark_eV": -2.4}}, "states_at_the_fermi_level_per_eV_per_atom": 0.47, "mean_states_per_eV_per_atom_in_ranges_from_the_fermi_level": {"−1.5 to 0 eV": 0.17, "−0.3 to 0 eV": 0.43, "0 to 0.3 eV": 0.44, "0 to 1.5 eV": 0.96}, "shares_at_the_fermi_level_percent": {"La 5d": 76, "La 4f": 11, "Te 5p": 4, "Sb 5p": 2, "P 3p": 1, "the rest": 5}, "states_at_the_fermi_level_per_eV_per_atom_of_its_element": {"La 5d": 0.71, "La 4f": 0.11, "Sb 5s": 0.002, "Sb 5p": 0.087, "P 3p": 0.054, "Te 5s": 0.002, "Te 5p": 0.075}}, "ground_state": {"method": "r²SCAN+rVV10", "program": "our DFT code", "energy_above_hull_meV_per_atom": 22, "magnetic_order": "none"}, "notes_on_the_results": {"notes": ["Part of La 5d lies far down, among the s bands, which pull its lower mark down to −8.0 eV, and can pull its centre too, which comes out at −2.90 eV, so neither is given as a value.", "Within 1.5 eV of the Fermi level the density of states, per eV and atom and averaged over about 0.1 eV, is highest (3.81) at the upper end of that range. Unaveraged, it is under 0.002, as in a gap or a very light band, from about −1.41 to −1.11 eV."]}, "run_times": {"this_property": ["Our DFT code, r²SCAN+rVV10 single point with density of states (8 atoms, 200 k-points, 1,215-point k-mesh for the density of states): 41 s on 16 vCPUs (AMD EPYC)."]}}